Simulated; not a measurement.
{"formula": "C10H12CuN4O4", "space_group": "P2_1/c", "property": "effective masses", "method": {"name": "r²SCAN+rVV10 without spin–orbit coupling or phonons, as the bare bands' conductivity masses, averaged over each edge's carriers at 300 K", "program": "The DFT code and BoltzTraP2 26.3.1", "known_error": "We have no test on magnets or on bands as narrow as its electrons' and holes', whose masses depend strongly on the functional, and whose real carriers often hop as small polarons."}, "notes": ["A carrier's mass is the harmonic mean over directions.", "The distance to the next band is the least at one k-point, among the states within 0.1 eV of the edge.", "The moments are held in their order, which a real crystal may have lost at 300 K. Another order, even of nearly the same energy, can halve or double a heavy mass.", "Values are capped at 50 mₑ. A heavier mass is only rough, and the interpolation's noise can make it far too light.", "The remaining notes are on the crystal's structure and ground state.", "r²SCAN binds monovalent Cu in oxides too weakly against divalent Cu and the metal, by about 0.1 eV for each Cu atom in our test against measurement. So it makes Cu₂O unstable against CuO and Cu, though the real one is stable.", "Without a U, the gap in r²SCAN+rVV10 of a compound with moments on an open d shell can be several times too narrow.", "r²SCAN+rVV10 can choose the wrong magnetic order, or give one to a crystal that really has none."], "caution": "Some of these results are doubtful; see the notes after them.", "structure": {"cell": {"a": 4.716, "b": 13.313, "c": 9.261, "beta": 97.61}, "sites": [["Cu", "2a", 0, 0, 0], ["C", "4e", 0.025, 0.0086, 0.2925], ["C", "4e", 0.0757, 0.5308, 0.0624], ["C", "4e", 0.2541, 0.202, 0.0792], ["C", "4e", 0.4358, 0.7205, 0.5768], ["C", "4e", 0.4509, 0.2302, 0.534], ["O", "4e", 0.1322, 0.5451, 0.3191], ["O", "4e", 0.2443, 0.542, 0.7851], ["N", "4e", 0.2472, 0.1176, 0.0007], ["N", "4e", 0.4369, 0.1305, 0.9059], ["H", "4e", 0.0401, 0.611, 0.0408], ["H", "4e", 0.1151, 0.2092, 0.1622], ["H", "4e", 0.3073, 0.5201, 0.0747], ["H", "4e", 0.2771, 0.7422, 0.6446], ["H", "4e", 0.4886, 0.0739, 0.8394], ["H", "4e", 0.5093, 0.1568, 0.5773]], "relaxed_in": "r²SCAN+rVV10", "starting_structure": "a measured one from the Crystallography Open Database"}, "values": {"electron_mass_mₑ": "over 50", "electron_masses_by_direction_mₑ": {"along b": "over 50", "at 16° from c": "over 50", "at 16° from the normal to the bc plane": "over 50"}, "electron_density_of_states_mass_mₑ": 20, "effective_density_of_conduction_states_at_300_K_per_cm3": 2.2e+21, "distance_to_the_next_conduction_band_of_its_spin_eV": 0.0, "hole_mass_mₑ": "over 50", "hole_masses_by_direction_mₑ": {"along c": 20, "along b": "over 50", "normal to the bc plane": "over 50"}, "hole_density_of_states_mass_mₑ": 18, "effective_density_of_valence_states_at_300_K_per_cm3": 1.9e+21, "distance_to_the_next_valence_band_of_its_spin_eV": 0.0}, "ground_state": {"method": "r²SCAN+rVV10", "program": "dft", "energy_above_hull_meV_per_atom": 228, "magnetic_order": "antiferromagnetic"}, "notes_on_the_results": {"notes": ["Electrons: 180 mₑ along b, 1100 at 16° from c and 1700 at 16° from the normal to the bc plane, with a harmonic mean of 430. Their density-of-states mass, with all bands and valleys, is 20.0 mₑ. At the edge's own wavevector, the next band of its spin lies 0.02 eV higher. Among the states within 0.1 eV of the edge, that vertical distance falls to zero.", "Holes: 20.3 mₑ along c, 110 along b and 840 normal to the bc plane, with a harmonic mean of 51. Their density-of-states mass, with all bands and valleys, is 17.6 mₑ. At the edge's own wavevector, the next band of its spin lies 0.02 eV lower. Among the states within 0.1 eV of the edge, that vertical distance falls to zero.", "The gap of these bands, 1.89 eV, is well under HSE06's, 4.21, but HSE06 can overstate the gaps of such compounds, so either may be the nearer.", "The magnetic cell is twice as large as the crystal's primitive cell. That folds the bands, so the next band can be the same one, brought from another wavevector.", "The interpolation failed our checks on a uniform k-mesh of 48 points, so these masses are from one of 144, with any finer points near the band edges.", "The remaining notes are on the crystal's structure and ground state.", "Its volume ends 6% smaller than in the measured structure from which it began. The calculation leaves out thermal and zero-point expansion."]}, "run_times": {"this_property": ["r²SCAN+rVV10 single point with band energies, 14 runs (124 atoms, 48 k-points, spin-polarised): from 2.5 min (bands at 1 k-point) to 14 min (bands at 218 k-points) on 16 vCPUs (AMD EPYC), summing to 2.1 h.", "BoltzTraP2, band interpolation and Boltzmann transport, 2 runs (124 atoms, 8 bands): 2 s (41 irreducible k-points) and 2 s (236 irreducible k-points) on 4 vCPUs (Intel Xeon).", "Together these used 33 vCPU-hours."]}}